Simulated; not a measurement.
{"formula": "Zn4MnS5", "space_group": "P3m1", "property": "spontaneous polarisation and its reversal", "method": {"name": "r²SCAN, with a search for a non-polar structure from which the Berry phase could be followed, at 0 K", "program": "The DFT code, with our own scripts for that search", "known_error": "The error of these figures isn't known, since our tests against measurement counted no such run."}, "notes": ["Of five far references that were found, DFT was given only the two that a learned potential, PET-OMat, chose after relaxing each itself. No value here is the potential's.", "References were sought only in the cell of the crystal's magnetic order. An antipolar order that needs a larger cell wasn't tried, and could lie far lower, even below the crystal.", "The search can miss a real ferroelectric, as in our tests it did NaNO₂, which reverses by turning its groups.", "The remaining notes are on the crystal's structure and ground state.", "A non-collinear magnetic order, of which none was calculated, may be lower.", "r²SCAN can choose the wrong magnetic order, or give one to a crystal that really has none."], "caution": "Some of these results are doubtful; see the notes after them.", "values": {"spontaneous_polarisation_μC_per_cm2": null, "switching_barrier_upper_bound_meV_per_atom": null, "polar_well_depth_upper_bound_meV_per_atom": null, "ideal_switching_field_upper_bound_MV_per_cm": null}, "structure": {"cell": {"a": 3.822, "c": 31.553}, "sites": [["Zn", "1a", 0, 0, 0], ["Zn", "1a", 0, 0, 0.1974], ["Zn", "1a", 0, 0, 0.3948], ["Zn", "1a", 0, 0, 0.5922], ["Zn", "1a", 0, 0, 0.7961], ["Zn", "1b", "1/3", "2/3", 0.0987], ["Zn", "1b", "1/3", "2/3", 0.2961], ["Zn", "1b", "1/3", "2/3", 0.4936], ["Mn", "1b", "1/3", "2/3", 0.6946], ["Mn", "1b", "1/3", "2/3", 0.8984], ["S", "1a", 0, 0, 0.0741], ["S", "1a", 0, 0, 0.2715], ["S", "1a", 0, 0, 0.469], ["S", "1a", 0, 0, 0.6663], ["S", "1a", 0, 0, 0.8702], ["S", "1b", "1/3", "2/3", 0.1728], ["S", "1b", "1/3", "2/3", 0.3702], ["S", "1b", "1/3", "2/3", 0.5677], ["S", "1b", "1/3", "2/3", 0.7711], ["S", "1b", "1/3", "2/3", 0.975]], "relaxed_in": "r²SCAN", "starting_structure": "a calculated one from the Materials Project"}, "ground_state": {"method": "r²SCAN", "program": "dft", "energy_above_hull_meV_per_atom": 9, "magnetic_order": "antiferromagnetic"}, "notes_on_the_results": {"notes": ["This run failed a check, so its figures are only in these notes, as calculated, and aren't given as values. The non-polar structure that was found is so distant that, without a firm path to it, it says little of the polar well.", "No polarisation or barrier is given. The reference is a non-polar structure halfway to the reversed crystal, but it came out with no gap, or one under 0.15 eV, which in a magnet may be a failing of the calculation. Each atom is taken straight to a nearby place of its kind in the reversed copy, so routes on which a group turns far, and most on which layers slide, aren't tried.", "Relaxed with its symmetry held, the reference has space group C2/m, and came out 256 meV per atom above the crystal.", "With its own axes and origin, it has a = 6.194 Å, b = 4.448 Å, c = 27.79 Å and beta = 95.27°, with Zn at 2a (0, 0, 0), Zn at 2d (0, 0.5, 0.5), Zn at 4i (0.0113, 0, 0.7963), Zn at 4i (0.0962, 0, 0.5874), Zn at 4i (0.4411, 0, 0.3094), Mn at 4i (0.3901, 0, 0.9054), S at 2b (0, 0.5, 0), S at 2c (0, 0, 0.5), S at 4i (0.0102, 0, 0.9107), S at 4i (0.0699, 0, 0.2914), S at 4i (0.3827, 0, 0.8141) and S at 4i (0.4709, 0, 0.603).", "This reference did relax, but we give no depth for the polar well where a calculation on its route failed or is in doubt.", "The search found only far references, which take a large shear, or a shift of over 1.2 Å for some atom or 0.56 Å as a root mean square. A real crystal may well not switch by so long a route.", "The remaining notes are on the crystal's structure and ground state.", "In its magnetic order, a distortion strains the crystal by up to 0.2% and shifts atoms by up to 0.02 Å, which is averaged out in the structure that is given.", "Without a U, the gap in r²SCAN of a compound with moments on an open d shell can be several times too narrow."]}, "run_times": {"this_property": ["The learned potential PET-OMat, screening of polarisation-switching paths (40 atoms, 5 paths): 62 s on 4 vCPUs (AMD EPYC).", "r²SCAN relaxation, 4 runs (40 atoms, spin-polarised): from 31 s (20 k-points, 4 steps) to 83 s (60 k-points, 7 steps) on 16 vCPUs (AMD EPYC), summing to 4.2 min.", "r²SCAN single point, 2 runs (40 atoms, spin-polarised): 69 s (56 k-points) and 82 s (126 k-points) on 16 vCPUs.", "Together these used 1.9 vCPU-hours."]}}